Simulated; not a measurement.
{"formula": "BaSrAu2Bi2", "space_group": "P-3m1", "property": "Mössbauer parameters", "of": {"nucleus": "197Au"}, "method": {"name": "r²SCAN+rVV10", "program": "dft", "known_error": "Those of linear gold(I) were 11 to 38% too small, and those of square-planar gold(III) up to 1.9 mm/s off, most of all where the measured one is near zero."}, "notes": ["Spin–orbit coupling is left out, which can move the gradients at and beside Au and Bi. In our tests it moved some heavy elements' by next to nothing, and Bi's in Bi₂Se₃ by over half.", "The line was fitted to shifts from −1.47 to +2.45 mm/s, so one outside that range may be further off."], "values": {"sites": {"Au": {"isomer_shift_mm_per_s": null, "quadrupole_splitting_mm_per_s": 3.36, "Vzz_1e21_V_per_m2": 31.7, "asymmetry": 0, "Vzz_axis": "along c"}}}, "structure": {"cell": {"a": 4.866, "c": 8.967}, "sites": [["Ba", "1a", 0, 0, 0], ["Sr", "1b", 0, 0, 0.5], ["Au", "2d", "1/3", "2/3", 0.2744], ["Bi", "2d", "1/3", "2/3", 0.7457]], "relaxed_in": "r²SCAN+rVV10", "starting_structure": "a calculated one from the Open Quantum Materials Database"}, "ground_state": {"method": "r²SCAN+rVV10", "program": "dft", "energy_above_hull_meV_per_atom": 0, "magnetic_order": "none"}, "notes_on_the_results": {"notes": ["The parameters are for atoms at rest. Velocities are for the γ ray of 77.3 keV. The splitting has the sign of eQVzz, for the ground level's tabulated quadrupole moment Q of +547 mb (Stone, IAEA, INDC(NDS)-0833, 2021).", "At Au the isomer shift comes out as +3.25 mm/s.", "By Löwdin's projections in the DFT code, Au's d orbitals hold 9.72 electrons, and dxy + dx²−y² − (dxz + dyz)/2 − dz² is −0.05, with z along the axis of Vzz. These counts move charge from anions to cations, so they compare only between sites with like neighbours, and to about 0.03 electron. A positive imbalance makes Vzz more positive, but uneven p orbitals, which aren't counted, often outweigh it.", "The isomer shift is against a source in Pt, from the density at the nucleus by a straight line that is fitted to the measured shifts of 12 sites. It misses those by nearly a fifth of their range, so the shift isn't given as a value.", "The remaining notes are on the crystal's structure and ground state.", "The crystal's relaxation began in space group P3m1 with 6 atoms in the primitive cell, and ended within 0.03 Å of the higher symmetry of space group P-3m1."]}, "run_times": {"this_property": ["r²SCAN+rVV10 single point with electric field gradients (6 atoms, 2,601 k-points): 89 s on 4 vCPUs (Intel Xeon).", "r²SCAN+rVV10 single point with electric field gradients on a coarser k-mesh as a check (6 atoms, 1,183 k-points): 53 s on 4 vCPUs (Intel Xeon).", "r²SCAN+rVV10 single point (6 atoms, 576 k-points): 36 s on 4 vCPUs (AMD EPYC).", "Together these used 12 vCPU-minutes."]}}